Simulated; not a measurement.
{"formula": "HfTa4Mn5", "space_group": "P4/mmm", "property": "relaxed structure and formation energy", "method": {"name": "r²SCAN", "program": "our DFT code", "known_error": "On alloys and other crystals with few anions or none in our tests, it missed measured formation enthalpies by 0.05 eV per atom and volumes by 1.5% on average. Its competing phases and elements may have used any of our builds. Put on one zero, their energies agreed within 0.13 meV per atom in nine of ten, but about one magnetic run in fifty ended in another state."}, "notes": ["A learned potential took the relaxation's first steps, and DFT finished it. No distortion of lower symmetry was looked for, except any that an order of spins or orbitals brings, so the crystal may be unstable against one.", "The values with spin–orbit coupling rest on a further run, with no atom moved. All the others leave it out. In our tests on six compounds, our DFT code and VASP differed by 0.01 eV per atom on average in the coupling's effect on the formation energy.", "The hull is built from a list of measured and predicted phases of these elements, in the same method. Most of those were relaxed by a learned potential and then loosely by DFT, which in a few left the potential's cell as it was.", "In our tests the cohesive energies of 22 transition metals missed by 0.4 eV per atom on average, and a compound carries its elements' errors in proportion.", "The states at the Fermi level are averaged over about 0.1 eV.", "A label such as Ta1 counts that element's sites, in the structure's order.", "The formation energy is relative to hcp Hf, bcc Ta and antiferromagnetic δ-Mn (lower in r²SCAN than its usual form).", "Our list of phases has no other structure of this formula, so none was compared."], "values": {"formation_energy_eV_per_atom": -0.099, "energy_above_hull_meV_per_atom": 38, "cohesive_energy_eV_per_atom": 5.53, "band_gap_eV": 0.0, "states_at_fermi_level_per_eV_per_atom": 0.4, "unenhanced_sommerfeld_coefficient_mJ_per_K2_per_mol_of_atoms": 0.94, "density_g_per_cm3": 13.61, "volume_Å3_per_atom": 14.36, "magnetic_order": "none", "formation_energy_with_spin_orbit_eV_per_atom": -0.113, "band_gap_with_spin_orbit_eV": 0.0, "states_at_fermi_level_with_spin_orbit_per_eV_per_atom": 0.42, "dimensions_of_bonding": 3, "is_polar": false, "nearest_neighbours_Å": {"Ta–Mn": 2.6, "Hf–Mn": 2.72}, "neighbours": {"Hf": "8 Mn at 2.72 Å, 4 Hf at 3.06 Å and 2 Ta at 3.10 Å", "Ta1": "8 Mn (4 at 2.60 and 4 at 2.67 Å), 5 Ta (1 at 3.05 and 4 at 3.06 Å) and 1 Hf at 3.10 Å", "Ta2": "8 Mn (4 at 2.63 and 4 at 2.65 Å) and 6 Ta (2 at 3.05 and 4 at 3.06 Å)", "Mn1": "8 Ta at 2.65 Å and 6 Mn (2 at 3.02 and 4 at 3.06 Å)", "Mn2": "4 Ta at 2.60 Å, 4 Hf at 2.72 Å and 5 Mn (1 at 3.01 and 4 at 3.06 Å)", "Mn3": "8 Ta (4 at 2.63 and 4 at 2.67 Å) and 6 Mn (1 at 3.01, 1 at 3.02 and 4 at 3.06 Å)"}, "lowest_mixture_of_other_formulas": [{"formula": "TaMn", "space_group": "Pm-3m", "share_of_atoms": 0.6, "formation_energy_eV_per_atom": -0.131, "structure_is_by_analogy": true}, {"formula": "HfMn2", "space_group": "P6_3/mmc", "share_of_atoms": 0.3, "formation_energy_eV_per_atom": -0.192, "structure_is_from": "the Materials Project"}, {"formula": "Ta", "space_group": "P-42_1m", "share_of_atoms": 0.1, "formation_energy_eV_per_atom": -0.01, "lies_below_the_elements_reference": true, "structure_is_from": "the Materials Project"}], "energy_above_that_mixture_meV_per_atom": 38}, "structure": {"cell": {"a": 3.059, "c": 15.348}, "sites": [["Hf", "1a", 0, 0, 0], ["Ta", "2g", 0, 0, 0.2017], ["Ta", "2g", 0, 0, 0.4007], ["Mn", "1d", 0.5, 0.5, 0.5], ["Mn", "2h", 0.5, 0.5, 0.1076], ["Mn", "2h", 0.5, 0.5, 0.3034]], "relaxed_in": "r²SCAN", "before_relaxation": {"source": "a calculated one from the Alexandria database", "space_group": "P4/mmm", "cell": {"a": 3.076, "c": 15.428}, "sites": [["Hf", "1a", 0, 0, 0], ["Ta", "2g", 0, 0, 0.2017], ["Ta", "2g", 0, 0, 0.4006], ["Mn", "1d", 0.5, 0.5, 0.5], ["Mn", "2h", 0.5, 0.5, 0.1072], ["Mn", "2h", 0.5, 0.5, 0.3033]]}}, "notes_on_the_results": {"notes": ["The relaxed crystal is itself among the listed phases, one from Alexandria.", "No lower state came from starting with parallel or opposed spins."]}, "run_times": {"relaxation_and_ground_state": ["The learned potential PET-OMat, first guess at the structure, which DFT may not use (10 atoms): 11 s on 4 vCPUs (AMD EPYC).", "Our DFT code, r²SCAN single point, 12 runs (10 atoms): from 10 s (256 k-points, light settings) to 46 s (256 k-points, spin-polarised, light settings) on 4 vCPUs, summing to 4.8 min.", "Our DFT code, r²SCAN single point, 5 runs (20 atoms, 128 k-points, spin-polarised, light settings): 12 to 34 s each on 16 vCPUs (AMD EPYC), summing to 97 s.", "Our DFT code, r²SCAN relaxation, 2 runs (10 atoms, 4 steps): 8 s (676 k-points) and 10 s (288 k-points) on 16 vCPUs (AMD EPYC).", "Our DFT code, r²SCAN single point (10 atoms, 256 k-points, spin-polarised, light settings): 65 s on 4 vCPUs (AMD EPYC).", "Our DFT code, r²SCAN single point (20 atoms, 128 k-points, spin-polarised, light settings): 3.1 min on 16 vCPUs (AMD EPYC).", "Our DFT code, r²SCAN single point with band energies (10 atoms, 324 k-points, bands at 162 k-points): 10 s on 16 vCPUs (AMD EPYC).", "Our DFT code, r²SCAN single point with density of states (10 atoms, 162 k-points, 1,296-point k-mesh for the density of states): 33 s on 4 vCPUs (Intel Xeon).", "Our DFT code, r²SCAN+SOC single point with density of states (10 atoms, 162 k-points, 1,296-point k-mesh for the density of states): 25 s on 16 vCPUs (AMD EPYC).", "Together these used 1.9 vCPU-hours."]}}